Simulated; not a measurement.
{"formula": "PbCuP2O7", "space_group": "P2_1/c", "property": "effective masses", "method": {"name": "r²SCAN without spin–orbit coupling or phonons, as the bare bands' conductivity masses, averaged over each edge's carriers at 300 K", "program": "The DFT code and BoltzTraP2 26.3.1"}, "notes": ["A carrier's mass is the harmonic mean over directions.", "The distance to the next band is the least at one k-point, among the states within 0.1 eV of the edge.", "The moments are held in their order, which a real crystal may have lost at 300 K. Another order, even of nearly the same energy, can halve or double a heavy mass.", "Values are capped at 50 mₑ. A heavier mass is only rough, and the interpolation's noise can make it far too light.", "Coordinates of k are in the reciprocal axes of the conventional cell.", "The remaining notes are on the crystal's structure and ground state.", "r²SCAN can choose the wrong magnetic order, or give one to a crystal that really has none."], "caution": "Some of these results are doubtful; see the notes after them.", "structure": {"cell": {"a": 5.431, "b": 8.199, "c": 13.644, "beta": 112.89}, "sites": [["Pb", "4e", 0.0106, 0.1689, 0.2223], ["Cu", "4e", 0.3242, 0.6423, 0.6133], ["P", "4e", 0.3331, 0.1952, 0.0122], ["P", "4e", 0.4048, 0.0357, 0.6602], ["O", "4e", 0.1144, 0.1813, 0.9028], ["O", "4e", 0.1705, 0.0583, 0.6927], ["O", "4e", 0.2803, 0.0954, 0.0975], ["O", "4e", 0.328, 0.1159, 0.5456], ["O", "4e", 0.3412, 0.6213, 0.7632], ["O", "4e", 0.3825, 0.6633, 0.4814], ["O", "4e", 0.4748, 0.6413, 0.1507]], "relaxed_in": "r²SCAN", "starting_structure": "a calculated one from the Materials Project"}, "values": {"electron_mass_mₑ": "over 50", "electron_masses_by_direction_mₑ": {"along b": 46, "along a": "over 50", "normal to the ab plane": "over 50"}, "electron_density_of_states_mass_mₑ": 18, "effective_density_of_conduction_states_at_300_K_per_cm3": 1.9e+21, "conduction_bottom_at": "zone-boundary point k = (0.5, 0, 0)", "distance_to_the_next_conduction_band_of_its_spin_eV": 0.03, "hole_mass_mₑ": 9.0, "hole_masses_by_direction_mₑ": {"along a": 3.2, "along b": "over 50", "normal to the ab plane": "over 50"}, "hole_density_of_states_mass_mₑ": 9.2, "effective_density_of_valence_states_at_300_K_per_cm3": 7e+20, "valence_top_at": "zone-boundary point k = (0.5, 0.5, 0)", "distance_to_the_next_valence_band_of_its_spin_eV": 0.01}, "ground_state": {"method": "r²SCAN", "program": "dft", "energy_above_hull_meV_per_atom": 0, "magnetic_order": "antiferromagnetic"}, "notes_on_the_results": {"notes": ["Electrons, whose edge lies at the zone-boundary point k = (0.5, 0, 0): 46.5 mₑ along b, 85 along a and 1800 normal to the ab plane, with a harmonic mean of 89. Their density-of-states mass, with all bands and valleys, is 18.0 mₑ. At the edge's own wavevector, the next band of its spin lies 0.06 eV higher. Among the states within 0.1 eV of the edge, that vertical distance falls to about 0.03 eV.", "Holes, whose edge lies at the zone-boundary point k = (0.5, 0.5, 0): 3.21 mₑ along a, 75 along b and 120 normal to the ab plane, with a harmonic mean of 9.00. Their density-of-states mass, with all bands and valleys, is 9.23 mₑ. At the edge's own wavevector, the next band of its spin lies 0.06 eV lower. Among the states within 0.1 eV of the edge, that vertical distance falls to about 0.01 eV.", "HSE06 puts the conduction bottom at zone-boundary point k = (0.5, 0, −0.5), so the electrons' masses may differ from these.", "HSE06 puts the valence top at zone-boundary point k = (0, 0, 0.5), so the holes' masses may differ from these.", "The gap of these bands, 1.73 eV, is well under HSE06's, 3.94, but HSE06 can overstate the gaps of such compounds, so either may be the nearer.", "The remaining notes are on the crystal's structure and ground state.", "Without a U, the gap in r²SCAN of a compound with moments on an open d shell can be several times too narrow."], "on_the_method": {"known_error": "We have no test on magnets or on bands as narrow as its electrons' and holes', whose masses depend strongly on the functional, and whose real carriers often hop as small polarons."}}, "run_times": {"this_property": ["r²SCAN single point with band energies, 6 runs (44 atoms, 72 k-points, spin-polarised): from 86 s (bands at 50 k-points) to 3.3 min (bands at 269 k-points) on 16 vCPUs (AMD EPYC), summing to 16 min.", "BoltzTraP2, band interpolation and Boltzmann transport (44 atoms, 16 bands, 283 irreducible k-points): 4 s on 4 vCPUs (AMD EPYC).", "Together these used 4.1 vCPU-hours."]}}